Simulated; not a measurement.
{"formula": "PtHg2", "space_group": "P4/mmm", "property": "surface energy and work function", "of": {"face": "(1 1 1)", "termination": "PtHg2, with PtHg2 at 2.22 Å beneath it as cut"}, "method": {"name": "r²SCAN on a slab", "program": "dft", "known_error": "In our r²SCAN tests, work functions were 0.2 eV too low on average and up to 0.7 (37 faces of 16 crystals), and five elements' mean surface energies within 21% of measurement; compounds' are untested."}, "notes": ["The surface stress is rough: in our test on one face of a metal, it went from 0.8 to 1.9 N/m with the mesh and the thickness.", "The cut breaks 13.3 Hg–Hg (2.95 to 3.37 Å), 13.3 Pt–Hg (2.80 Å) and 3.3 Pt–Pt (2.95 Å) bonds per nm², for the two new faces together.", "The slab is bare and stoichiometric. A learned potential (PET-OMat) chose its cut and starting positions, from which r²SCAN relaxed it. A reconstruction may have been missed, and no other thickness was tried.", "The values leave out spin–orbit coupling."], "values": {"surface_energy_J_per_m2": 0.71, "work_function_eV": 4.5, "tensile_surface_stress_averaged_over_directions_N_per_m": 1.6, "outer_atoms_move_out_from_slab_middle_A": {"Pt": -0.19, "Hg": 0.16}}, "structure": {"cell": {"a": 4.766, "c": 2.951}, "sites": [["Pt", "1a", 0, 0, 0], ["Hg", "2e", 0, 0.5, 0.5]], "relaxed_in": "r²SCAN", "starting_structure": "a measured one from the Crystallography Open Database", "slab": {"atoms": 21, "thickness_A": 15.5, "surface_cell": {"a": 5.61, "b": 5.61, "gamma": 73.9}}}, "ground_state": {"method": "r²SCAN", "program": "dft", "energy_above_hull_meV_per_atom": 19, "magnetic_order": "none"}, "run_times": {"this_property": ["The learned potential PET-OMat, first guess at the structure, which DFT may not use (3 atoms): 8 s on 4 vCPUs (AMD EPYC).", "The learned potential PET-OMat, screening and relaxations of candidate slabs, 3 runs (at most 112 atoms): from 40 s (1 face) to 2.6 min (13 faces) on 16 vCPUs, summing to 4.1 min.", "r²SCAN relaxation in a fixed cell, 4 runs (cell with vacuum): from 14 s (9 atoms, 104 k-points, 4 steps) to 33 s (21 atoms, 49 k-points, 6 steps) on 16 vCPUs (AMD EPYC), summing to 97 s.", "r²SCAN single point, 4 runs: from 27 s (3 atoms, 3,000 k-points) to 63 s (9 atoms, 228 k-points, cell with vacuum) on 4 vCPUs (AMD EPYC), summing to 2.7 min.", "r²SCAN single point, 4 runs: from 12 s (6 atoms, 1,596 k-points) to 36 s (15 atoms, 171 k-points, cell with vacuum) on 16 vCPUs (AMD EPYC), summing to 94 s.", "Together these used 2.1 vCPU-hours.", "These runs were for 4 cuts of its faces together."]}}